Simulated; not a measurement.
{"property": "capture of carriers at a defect's level", "host": "Hf₀.₅Zr₀.₅O₂ in hafnia's polar orthorhombic form, with Hf and Zr in alternate (001) planes", "formula": "HfZrO4", "space_group": "Pc", "defect": "Ta on a site of Hf next to a vacancy of Zr", "symbol": "Ta_Hf–v_Zr", "level": "(-1/-2)", "series": ["Capture at the levels of Ta_Hf–v_Zr in Hf₀.₅Zr₀.₅O₂ in hafnia's polar orthorhombic form, with Hf and Zr in alternate (001) planes", "Capture at the (-1/-2) level of Ta_Hf in Hf₀.₅Zr₀.₅O₂ in hafnia's polar orthorhombic form, with Hf and Zr in alternate (001) planes, alone and with a neighbouring defect", "Capture at the (-1/-2) level of v_Zr in Hf₀.₅Zr₀.₅O₂ in hafnia's polar orthorhombic form, with Hf and Zr in alternate (001) planes, alone and with a neighbouring defect"], "method": "Every value is calculated by DFT, and not measured, in our plane-wave PAW DFT code. Each is under its method's name: the screened hybrid HSE06; DD-r²SCAN, which is r²SCAN with a share of 1/ε∞ = 0.205 of unscreened exact exchange; the middle-range hybrid HISS; or plain r²SCAN, whose gap is too narrow. The cell has 144 sites, on r²SCAN's lattice, with one mean-value k-point and smooth cutoffs centred on 510 eV (HSE06 and HISS) and 540 eV (DD-r²SCAN and r²SCAN). Each charge's start came from a search of many sites, shapes and spins in r²SCAN and HSE06, on an earlier build. HSE06 relaxed those starts. To find two states that a downhill path joins, one charge's structure is then given the other charge and relaxed. Each method relaxed both states at those spins, and followed each along the line through the minima, with closed shells kept unpolarised. Lower electronic states were searched for at both minima's structures, and not at the other points. The points take a looser SCF tolerance than the default, which moved a test's energy by under 0.2 meV. Where the carrier leaves its orbital on the defect, the difference of the two curves is extended as a straight line. Levels have Kumagai and Oba's correction (Phys. Rev. B 89, 195205), and count from that method's own band edges. The ions beyond the cell are added, as a second vibration that a point charge displaces, to the relaxation energies, Huang–Rhys factors, light, barriers and cross-sections. Cross-sections follow Alkauskas, Yan and Van de Walle (Phys. Rev. B 90, 075202), on each method's anharmonic curves. All take HSE06's electron–phonon coupling with the bands within 26 meV of the edge, uncorrected for the cell's charge, and a point charge's Sommerfeld factor at HSE06's harmonic mean mass. That analysis is by our own code. There is no spin–orbit coupling, dispersion term, vibrational entropy or narrowing of the gap by vibrations.", "lab_check": {"result": "This kind missed most of the marks that were set before it was compared with measurements. Only its levels passed. The figures are HSE06's, mostly for Si, Ge and GaN, and no gate oxide or silicon nitride was checked.", "levels": "Passed in HSE06 and DD-r²SCAN, and missed in the other two. 55 of 57 were found, and missed by 0.13 eV on average (10% of the gap), and by up to 0.67. DD-r²SCAN's missed by 0.13, HISS's by 0.18 and r²SCAN's by 0.28. Differences within a host missed by 0.14 eV, which is 90% of their mean size, though those over 0.2 eV had the right sign in 93% of pairs. The only three in oxides (Ga₂O₃ and ZnO) were all about 0.4 eV too shallow (34 to 71% of their depth). HSE06's gaps of GaN and AlN are 8% too narrow, and the other hybrids' 5 to 16% too wide. Oxides' gaps may be further off.", "relaxation_energies": "Missed. 20 were too large by 0.17 eV on average (53% of the measured mean), as an offset and not a factor, and the other hybrids' were larger still. In GaN about 0.07 eV of that comes from how the measured ones are defined. Changes within a host were good to 28%, and those over 0.1 eV had the right sign in 96% of pairs. Ten phonon energies were 37% too low, largely as they leave out the ions beyond the cell.", "light": "Missed. All 16 energies were too low, by 0.45 eV on average (17%; DD-r²SCAN's missed by 12% and HISS's by 11%) and by up to 1.3 in ZnO, though changes over 0.2 eV within a host all had the right sign. Ten widths in GaN were within 11% on average, but their order was unreliable.", "cross_sections": "Missed badly. 30 of 44 got a value. The 16 that release under three times their relaxation energy were off by a median factor of 10, and by up to 10⁵. The other 14 were off by a median factor of about 6,000, and by up to 10¹⁰ or more, nearly all too low, as were all 7 at attractive centres.", "barriers": "Missed. The cross-sections' own had a value for only 11, which missed by 0.02 eV on average, or as much as their size. Of the 16 classical barriers on the curves, 8 were under 0.1 eV, and the rest were 0.12 to 2.3 eV. So a high barrier or a small cross-section here doesn't show that the real capture is slow."}, "known_error": "A random sample, of 69 levels of 25 defects, was repeated in HSE06 in a cell about twice as large, at one k-point. In gaps over 2 eV the levels moved by 0.3% of the gap on average, the relaxation energies by 1.5% of their mean and the barriers by 5% of theirs. In narrower gaps those were 1.3%, 7% and 27%, the last mostly in a few cases. Cross-sections typically moved under twofold, but at worst by over 10⁵ (in Ge). By the later, fuller set of those repeats, about one in nine distances between the minima, and one in seven Huang–Rhys factors, moved by 10% or more. Searching 26 crossings in all coordinates changed their barriers by about 20% of their mean, and lowered 5 by over 0.1 eV. In a small cell, VASP's HSE06 repeated 172 sums of the two relaxation energies to 0.3% of their mean in the wider gaps, and to 0.5% in the narrower. In one more it ended in another electronic state, and was 55% higher. A barrier that rests on an extended curve is rough. Searching 61 defects again, with three times the random moves, found a lower state at 7 of their 183 stable charges (4%).", "definitions": "Q is the mass-weighted distance along the straight line from the higher charge's minimum (x = 0) to the lower's (x = 1). A charge's relaxation energy is its energy at the other's structure above its own minimum. Its phonon energy is from the cell's curvature along Q about that minimum, and its Huang–Rhys factor counts the phonons in its relaxation. A barrier on the curves is the least classical energy at which the two states meet, with the carrier at its band's edge. Tunnelling or a crossing off the line can make a real activation energy far lower, and a repulsive centre's field adds to it. Marcus's is (released − λ)²/4λ, for the mean relaxation energy λ, where the two are within twofold. A capture is inverted if it releases more than the final charge's relaxation energy. Light's energies are vertical ones, between the level and that band's edge. They're given where they lie in the gap and both charges keep the carrier on the defect, and don't show that it glows. A width is at half height, for a Gaussian. It takes one vibration along the line for all those in the cell, and so is narrower than they would give wherever soft and stiff ones both take part. A cross-section is for direct capture by many phonons alone, into one final structure, and is the coefficient over √(3kT/m), with the density-of-states mass. It leaves out capture through excited or hydrogen-like states, other vibrations, Auger capture and light, so a real one can be far larger. The carrier is taken to be in its band, though many oxides trap holes by themselves. A host's atom between the sites, with an empty site beside it, has sometimes just swung aside by about 1 Å, with its bonds whole. A small v is a vacancy.", "notes_with_values_in_HSE06_unless_they_name_another_method": ["In this host HSE06 traps a hole with no defect, about 0.35 eV from its band's edge. So a defect binds one only by as much as its level is deeper than that.", "Some of these results are doubtful; see the notes after them."], "band_gap_eV": {"HSE06": 5.62, "DD-r²SCAN": 6.33, "HISS": 6.49, "r²SCAN": 4.47}, "level_above_valence_band_eV": {"HSE06": 2.07, "DD-r²SCAN": 2.17, "HISS": 2.56, "r²SCAN": 1.07}, "distance_between_the_minima_u½Å": {"HSE06": 5.57, "DD-r²SCAN": 5.52, "HISS": 5.51, "r²SCAN": 5.48}, "longest_move_of_an_atom_Å": {"HSE06": 1.07, "DD-r²SCAN": 1.05, "HISS": 1.06, "r²SCAN": 1.02}, "part_of_each_relaxation_energy_from_ions_beyond_the_cell_eV": 0.29, "states": [{"charge": -1, "net_spin_μB": 0, "structure_in_HSE06": "One Ta lies on a 7-fold site of Hf, with 7 O at 1.88 to 2.30 Å. A 7-fold site of Zr is empty, 3.38 Å from the Ta. Of the host's other atoms, these have drawn together: O–O from 2.73 to 1.45 Å. Of the host's other atoms, these have drawn apart: Zr–O from 2.16 to 3.24 Å.", "relaxation_is_a_rough_one_from_an_extended_curve_in": "r²SCAN", "relaxation_energy_eV": {"HSE06": 2.9, "DD-r²SCAN": 2.96, "HISS": 3.69, "r²SCAN": 1.91}, "phonon_energy_meV": {"HSE06": 89, "DD-r²SCAN": 88, "HISS": 97, "r²SCAN": 80}, "Huang_Rhys_factor": {"HSE06": 33.0, "DD-r²SCAN": 34.0, "HISS": 38.0, "r²SCAN": 24.0}}, {"charge": -2, "net_spin_μB": 1, "structure_in_HSE06": "One Ta lies on a 7-fold site of Hf, with 7 O at 1.89 to 2.31 Å. A 7-fold site of Zr is empty, 3.37 Å from the Ta.", "relaxation_is_a_rough_one_from_an_extended_curve_in": "HSE06 and r²SCAN", "relaxation_energy_eV": {"HSE06": 4.33, "DD-r²SCAN": 4.25, "HISS": 4.32, "r²SCAN": 4.03}, "phonon_energy_meV": {"HSE06": 47, "DD-r²SCAN": 47, "HISS": 49, "r²SCAN": 45}, "Huang_Rhys_factor": {"HSE06": 89.0, "DD-r²SCAN": 87.0, "HISS": 86.0, "r²SCAN": 86.0}}], "electron_capture": {"reaction": "Ta_Hf–v_Zr(-1) + e⁻ → Ta_Hf–v_Zr(-2)", "centre": "repulsive", "energy_released_eV": {"HSE06": 3.55, "DD-r²SCAN": 4.16, "HISS": 3.93, "r²SCAN": 3.39}, "barrier_rests_on_an_extended_curve_in": "HSE06, DD-r²SCAN, HISS and r²SCAN", "barrier_on_the_curves_eV": {"HSE06": 0.08, "DD-r²SCAN": 0.02, "r²SCAN": 0.05}, "Marcus's_barrier_eV": {"HSE06": 0.0, "DD-r²SCAN": 0.02, "HISS": 0.0}, "no_cross_section": "No usable electron–phonon coupling was obtained."}, "hole_capture": {"reaction": "Ta_Hf–v_Zr(-2) + h⁺ → Ta_Hf–v_Zr(-1)", "centre": "attractive", "energy_released_eV": {"HSE06": 2.07, "DD-r²SCAN": 2.17, "HISS": 2.56, "r²SCAN": 1.07}, "barrier_rests_on_an_extended_curve_in": "r²SCAN", "Marcus's_barrier_eV": {"HSE06": 0.17, "DD-r²SCAN": 0.14, "HISS": 0.13}, "no_cross_section": "No usable electron–phonon coupling was obtained."}, "agreement_between_methods": {"the_level_lies": {"in the gap's lower half": "HSE06, DD-r²SCAN, HISS and r²SCAN"}, "the_lower_barrier_on_the_curves_is": {"the electron's": "HSE06, DD-r²SCAN, HISS and r²SCAN"}, "the_electron's_capture_is": {"not inverted": "HSE06, DD-r²SCAN, HISS and r²SCAN"}, "the_hole's_capture_is": {"not inverted": "HSE06, DD-r²SCAN, HISS and r²SCAN"}, "range_of_λ_among_the_hybrids_as_percent_of_its_mean": 11}, "atoms_in_HSE06": {"orbital_that_takes_the_carrier": "By Löwdin's projections at x = 0.44 and one k-point, which can make like atoms differ, it has 50% on O1 (mostly p) and 31% on O7 (mostly p), and 3% on the half of the atoms that is furthest from the defect.", "bonds_and_near_distances_that_change_most_Å_from_-1_to_-2": ["O7–O1 1.450 → 2.817", "Zr2–O1 3.237 → 2.130", "O11–O1 3.209 → 4.156", "O1–O13 2.89 → 2.22", "O3–O1 3.870 → 4.543", "Zr1–O1 3.011 → 3.546", "O7–Hf2 2.785 → 3.179", "Hf1–O7 2.223 → 2.005", "Zr1–O7 2.125 → 1.910", "O2–O1 3.222 → 3.418"], "shortest_distances_between_a_vacancy's_neighbours_Å": ["O–O 1.45 → 2.82 (2.73 in the perfect crystal)", "O–O 2.60 → 2.61 (2.54 in the perfect crystal)", "O–O 2.75 → 2.74 (2.56 in the perfect crystal)", "O–O 2.78 → 2.78 (2.53 in the perfect crystal)", "O–O 2.82 → 2.80 (2.56 in the perfect crystal)", "O–O 2.91 → 2.91 (2.66 in the perfect crystal)"], "columns": "atom | place at x = 0, in Å from the defect's middle | move to x = 1, in Å | moments at x = 0 and 1, in μB | Bader charges likewise", "nearest_atoms": ["Ta1 | -1.11 0.01 1.28 | 0.00 0.00 -0.01 | 0.00 0.00 | 3.08 3.07", "O1 | 1.04 -1.45 -2.15 | 0.89 -0.55 0.21 | 0.00 0.77 | -0.65 -0.82", "O2 | 0.47 -0.97 0.98 | 0.00 0.00 -0.01 | 0.00 0.00 | -1.25 -1.25", "O3 | -0.27 1.37 0.15 | 0.00 0.01 0.00 | 0.00 0.00 | -1.28 -1.29", "O4 | -2.04 -1.57 0.55 | -0.02 0.00 0.03 | 0.00 0.00 | -1.35 -1.35", "O5 | -2.50 0.97 2.50 | -0.01 -0.01 -0.01 | 0.00 0.00 | -1.37 -1.37", "O6 | -0.78 -0.91 3.17 | 0.00 0.00 0.00 | 0.00 0.00 | -1.34 -1.34", "O7 | -0.40 -1.23 -2.20 | -0.35 0.11 0.06 | 0.00 0.01 | -0.79 -1.28", "O8 | 0.06 1.36 2.58 | 0.00 -0.01 -0.01 | 0.00 0.00 | -1.37 -1.37", "O9 | 2.62 1.06 0.05 | 0.00 -0.01 0.00 | 0.00 0.00 | -1.31 -1.32", "O10 | -2.77 0.97 0.01 | -0.01 0.00 0.00 | 0.00 0.00 | -1.37 -1.37", "O11 | -0.11 1.51 -2.66 | -0.02 0.04 0.01 | 0.00 0.00 | -1.34 -1.35", "O12 | 2.85 1.18 -2.68 | -0.02 -0.03 0.01 | 0.00 0.00 | -1.32 -1.32", "Hf1 | -1.13 0.08 -3.84 | -0.01 -0.07 0.10 | 0.00 0.00 | 2.78 2.78", "Hf2 | 1.32 -2.66 -3.87 | 0.08 -0.04 -0.01 | 0.00 0.01 | 2.76 2.77", "Zr1 | -1.52 -2.77 -1.27 | 0.02 0.11 -0.03 | 0.00 0.00 | 2.73 2.70", "Zr2 | 3.85 -2.71 -1.17 | -0.04 0.04 -0.04 | 0.00 0.00 | 2.71 2.73", "O13 | 2.69 -3.79 -2.53 | 0.01 -0.20 -0.01 | 0.00 0.15 | -1.40 -1.31"]}, "curves_in_HSE06": {"columns": "x | Q in u½Å | the cell's energy in eV above its own minimum, of Ta_Hf–v_Zr(-1) | of Ta_Hf–v_Zr(-2). Brackets mark a point that the curve leaves out, as one charge's electrons are changing their state there or before it, and a dash one that wasn't obtained.", "points": ["-0.25 | -1.37 | 2.660 | –", "-0.19 | -1.08 | 1.448 | –", "-0.14 | -0.77 | 0.632 | –", "-0.09 | -0.52 | 0.254 | (3.972)", "0.00 | 0.00 | 0.000 | (3.644)", "0.11 | 0.62 | 0.230 | 2.971", "0.22 | 1.24 | 0.725 | 2.106", "0.33 | 1.86 | 1.291 | 1.477", "0.44 | 2.48 | 1.820 | 1.068", "0.56 | 3.10 | 2.241 | 0.793", "0.67 | 3.72 | 2.485 | 0.562", "0.78 | 4.33 | 2.589 | 0.298", "0.89 | 4.95 | 2.613 | 0.084", "1.00 | 5.57 | 2.617 | 0.000", "1.15 | 6.40 | (2.796) | 0.203", "1.25 | 6.95 | (3.175) | 0.647", "1.34 | 7.49 | (3.911) | 1.454", "1.43 | 7.99 | – | 2.663"]}, "host_crystal": {"primitive_cell_Å": ["0.0000 5.0511 0.0000", "-0.0077 0.0000 5.0781", "5.2654 0.0000 -0.0080"], "supercell_matrix": [[-2, 1, -1], [1, -2, -1], [-1, -2, 1]], "nearest_image_Å": 12.5, "means_over_directions_in_r²SCAN": {"optical_permittivity": 4.88, "static_permittivity": 23.6, "mean_longitudinal_optical_phonon_meV": 83}, "masses_of_one_band_and_valley_in_HSE06": {"electron": {"density_of_states": 1.8, "harmonic_mean": 1.8}, "hole": {"density_of_states": 2.5, "harmonic_mean": 1.7}}}, "notes_on_the_results": {"notes_with_values_in_HSE06_unless_they_name_another_method": ["At the other charge's structure Ta_Hf–v_Zr(-1) has a lower electronic state than the one whose values are given: by 0.86 eV in HSE06 (net spin 2 μB), 1.09 eV in DD-r²SCAN (net spin 0 μB) and 1.41 eV in HISS (net spin 2 μB).", "This Ta_Hf–v_Zr(-2) lies 0.04 eV above the lowest that was found at that charge. The level between the two charges' lowest states is at 2.03 eV from the valence band's edge.", "Ta_Hf–v_Zr(-2) is never the lowest charge (a negative U), by at least 0.21 eV: -1 and -3 are equal at 1.82 eV from the valence band's edge.", "In HSE06, DD-r²SCAN, HISS and r²SCAN an atom moves by over 0.6 Å, so one straight vibration describes the change only roughly.", "In DD-r²SCAN and HISS the carrier changes its orbital on the defect between the minima. The curves keep to one orbital, so barriers beyond that change are less sure."]}, "run_times": ["HSE06 relaxation and search for lower electronic states in our DFT code, 3 runs (143 atoms): 31 to 81 s each on one H100.", "HSE06 in our DFT code: both charges' relaxations, the points of both curves, and the searches for lower electronic states (143 atoms): 360 s on one H100.", "HSE06 relaxation of the perfect supercell, and band edges in the primitive cell, in our DFT code (144 atoms): 24 s on one H200.", "HSE06 electron–phonon couplings with the band edges in our DFT code (143 atoms): 63 s on one H100.", "DD-r²SCAN in our DFT code: both charges' relaxations, the points of both curves, and the searches for lower electronic states (143 atoms): 417 s on one H100.", "DD-r²SCAN relaxation of the perfect supercell, and band edges in the primitive cell, in our DFT code (144 atoms): 24 s on one H200.", "HISS in our DFT code: both charges' relaxations, the points of both curves, and the searches for lower electronic states (143 atoms): 657 s on one H100.", "HISS relaxation of the perfect supercell, and band edges in the primitive cell, in our DFT code (144 atoms): 34 s on one H200.", "r²SCAN in our DFT code: both charges' relaxations, the points of both curves, and the searches for lower electronic states (143 atoms): 1,538 s on 32 vCPUs (AMD EPYC 9755).", "r²SCAN relaxation of the perfect supercell, and band edges in the primitive cell, in our DFT code (144 atoms): 17 s on 32 vCPUs (AMD EPYC)."]}